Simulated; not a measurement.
{"material": "amorphous Pr₀.₇Ga₀.₃O₁.₅ on Ge", "family": "amorphous insulators on silicon, germanium and other cubic channels", "design": {"channel": "Ge", "host": "Pr", "guest": "Ga", "share": 0.3, "nitrogen": 0}, "what": "one cell of amorphous Pr₀.₇Ga₀.₃O₁.₅", "formula": "Ga12Pr28O60", "method": "Quenched from the melt with the learned potential PET-MAD, which also gave the vibrations, and relaxed with its cell in r²SCAN (our DFT code). The gap with vibrations is from one snapshot, so its difference from the gap at rest is noisy. A gap is at Γ. It passes over one filled level for every 20 anions, and up to as many empty ones that are spread over fewer than ten atoms. The optical permittivity is from r²SCAN in VASP.", "check_against_measurements": {"summary": "This method failed its check, against internal photoemission from one group on 12 channels and photoemission from seven groups on silicon. Between channels, a change in the insulator's conduction edge over the channel's valence edge was 0.68 eV off (root mean square), where 0.5 was allowed and predicting no change gives 0.70. A change of insulator was 0.69 eV off for electrons, against 0.64, and 0.87 for holes, against 0.92. Without silica, both were about twice as far off as predicting no change. Against internal photoemission, the conduction edges of insulators other than silica lay 0.5 eV too low on silicon, on average, and 0.5 eV too high on germanium. Barriers for holes were 0.7 eV too high on average, and Al₂O₃'s and HfO₂'s on silicon 0.9 to 2.3 eV too high. Nine of the alloy channels weren't compared, SiGe among them. The channel's gap, which the barrier for electrons subtracts, is unchecked, as are the density, the permittivity and the bonds.", "properties": {}}, "known_limit": "Where our DFT code holds a lanthanide's 4f shell in the core, it uses pslibrary's PAW files with an added f projector. That projector was set by agreement with VASP, so a repeat in VASP isn't wholly independent.", "caveats": ["The learned potential treated Pr as La. DFT has Pr with its 4f shell in the core, so the edges leave out any 4f levels.", "By our own rule, a cell is partly crystallised if its cations' strongest Bragg peak is over half a perfect crystal's. Glassy ones have 0.15 to 0.4 of it, and some lie between.", "The hybrid's gaps of these glasses can miss those of real films by about 2 eV either way. Silica's is 9.9 eV against a measured 8.9 (Afanas'ev and Stesmans, 2000)."], "quench_ps": 13.8, "partly_crystallised": false, "density_g_cm3": 5.815, "optical_permittivity_zz": 3.835, "gap_ev": {"r2scan": 3.579, "hse06": 4.556, "dielectric_dependent_pbe0": 5.384, "dielectric_dependent_pbe0_with_vibrations": 5.049}, "cations": {"Ga": {"anions_around": 4.083, "median_bond_angstrom": 1.863}, "Pr": {"anions_around": 6.5, "median_bond_angstrom": 2.448}}, "largest_force_left_ev_angstrom": 0.043, "structure_from_learned_potential": {"lattice_angstrom": [[11.864, 0.0, 0.0], [0.0, 11.864, 0.0], [0.0, 0.0, 11.864]], "sites_fractional": [["Ga", 0.3128, 0.0897, 0.3271], ["O", 0.0412, 0.8874, 0.1252], ["O", 0.669, 0.0838, 0.5463], ["Pr", 0.5248, 0.7597, 0.9495], ["Ga", 0.8072, 0.9597, 0.3106], ["Pr", 0.0076, 0.5306, 0.8926], ["Pr", 0.0811, 0.0095, 0.9735], ["Pr", 0.2236, 0.7535, 0.8456], ["O", 0.072, 0.439, 0.0531], ["O", 0.879, 0.6174, 0.1764], ["O", 0.4357, 0.4273, 0.1478], ["Pr", 0.9552, 0.295, 0.7084], ["O", 0.3998, 0.6167, 0.8529], ["Pr", 0.492, 0.5966, 0.2285], ["O", 0.337, 0.2469, 0.3197], ["Pr", 0.4623, 0.1794, 0.5416], ["Pr", 0.249, 0.4194, 0.7134], ["O", 0.8984, 0.7517, 0.6725], ["Ga", 0.6731, 0.1161, 0.6989], ["Pr", 0.6178, 0.0465, 0.1006], ["O", 0.2539, 0.0346, 0.1929], ["O", 0.4523, 0.5295, 0.3993], ["Pr", 0.291, 0.4253, 0.4316], ["O", 0.5986, 0.2946, 0.4549], ["Pr", 0.0777, 0.19, 0.2551], ["Ga", 0.7549, 0.255, 0.9067], ["O", 0.1379, 0.6637, 0.0094], ["O", 0.6911, 0.0572, 0.2816], ["Pr", 0.049, 0.9027, 0.3782], ["Ga", 0.771, 0.97, 0.8922], ["Ga", 0.9938, 0.3916, 0.4686], ["O", 0.2676, 0.1259, 0.9423], ["Pr", 0.8801, 0.7829, 0.0604], ["O", 0.5211, 0.1266, 0.7296], ["Ga", 0.38, 0.2845, 0.1721], ["Ga", 0.3442, 0.0442, 0.0606], ["O", 0.7896, 0.8349, 0.2237], ["Pr", 0.2739, 0.5169, 0.0515], ["O", 0.6957, 0.8786, 0.9932], ["O", 0.6738, 0.5528, 0.2815], ["Pr", 0.3226, 0.8827, 0.5261], ["O", 0.2379, 0.3021, 0.1073], ["O", 0.498, 0.8058, 0.5343], ["O", 0.2727, 0.2659, 0.5636], ["O", 0.3636, 0.8317, 0.7335], ["Pr", 0.7549, 0.1949, 0.4105], ["Pr", 0.0307, 0.5186, 0.237], ["O", 0.2554, 0.8198, 0.3462], ["O", 0.0472, 0.1242, 0.635], ["O", 0.9346, 0.5291, 0.4274], ["O", 0.0359, 0.1792, 0.0652], ["O", 0.8881, 0.3377, 0.9228], ["Pr", 0.0352, 0.6286, 0.5915], ["O", 0.5938, 0.588, 0.0198], ["O", 0.0909, 0.4163, 0.5883], ["Pr", 0.5209, 0.4478, 0.8842], ["Ga", 0.9705, 0.3165, 0.0523], ["O", 0.8407, 0.6158, 0.9415], ["O", 0.3304, 0.3811, 0.9014], ["O", 0.4488, 0.1551, 0.1218], ["O", 0.2376, 0.5739, 0.2571], ["O", 0.4101, 0.4494, 0.6094], ["O", 0.2597, 0.9086, 0.9922], ["O", 0.2304, 0.6135, 0.5103], ["O", 0.7462, 0.1101, 0.9635], ["O", 0.6992, 0.6586, 0.5335], ["Pr", 0.6001, 0.4784, 0.5085], ["O", 0.1194, 0.3133, 0.8391], ["Ga", 0.2025, 0.6759, 0.374], ["Ga", 0.2214, 0.2747, 0.9526], ["O", 0.9158, 0.4985, 0.7196], ["Pr", 0.7645, 0.6267, 0.7499], ["O", 0.4708, 0.9687, 0.9942], ["Pr", 0.675, 0.8586, 0.5809], ["O", 0.1013, 0.8443, 0.5517], ["O", 0.3818, 0.6959, 0.0903], ["O", 0.7476, 0.9836, 0.7404], ["Pr", 0.9793, 0.93, 0.6874], ["O", 0.418, 0.032, 0.4189], ["O", 0.0507, 0.7071, 0.3383], ["Pr", 0.7486, 0.4902, 0.0991], ["O", 0.8965, 0.3524, 0.1847], ["O", 0.9299, 0.0632, 0.3161], ["O", 0.6553, 0.3439, 0.9792], ["O", 0.1311, 0.9188, 0.801], ["Pr", 0.8082, 0.6763, 0.3614], ["O", 0.9174, 0.9238, 0.8999], ["O", 0.6082, 0.7572, 0.7611], ["Ga", 0.1829, 0.1376, 0.5656], ["O", 0.3008, 0.0521, 0.6282], ["O", 0.8378, 0.8813, 0.4455], ["Pr", 0.3699, 0.0152, 0.8047], ["O", 0.1453, 0.5946, 0.7576], ["O", 0.6057, 0.5122, 0.7213], ["O", 0.0948, 0.3587, 0.3528], ["Pr", 0.2188, 0.8004, 0.1464], ["O", 0.7582, 0.2341, 0.7519], ["O", 0.8868, 0.2929, 0.5139], ["Pr", 0.463, 0.6591, 0.6655], ["O", 0.1743, 0.0784, 0.413]]}, "structure_after_r2scan": {"lattice_angstrom": [[11.875, -0.315, 0.177], [-0.315, 11.617, -0.071], [0.177, -0.071, 11.897]], "sites_fractional": [["Ga", 0.3159, 0.0887, 0.326], ["O", 0.0359, 0.8806, 0.1237], ["O", 0.6683, 0.0746, 0.545], ["Pr", 0.5263, 0.7745, 0.9536], ["Ga", 0.8114, 0.957, 0.3017], ["Pr", 0.0055, 0.5298, 0.8971], ["Pr", 0.086, 0.0022, 0.9777], ["Pr", 0.2268, 0.7512, 0.8467], ["O", 0.071, 0.4358, 0.054], ["O", 0.8811, 0.6148, 0.1743], ["O", 0.4386, 0.4383, 0.126], ["Pr", 0.9581, 0.2905, 0.7094], ["O", 0.3903, 0.6194, 0.8697], ["Pr", 0.4987, 0.6099, 0.2179], ["O", 0.3297, 0.2514, 0.3152], ["Pr", 0.4692, 0.1688, 0.5431], ["Pr", 0.2506, 0.4219, 0.7191], ["O", 0.8906, 0.7496, 0.6635], ["Ga", 0.6758, 0.1128, 0.6966], ["Pr", 0.621, 0.0713, 0.0947], ["O", 0.2528, 0.036, 0.1913], ["O", 0.4375, 0.5119, 0.368], ["Pr", 0.2782, 0.4232, 0.4371], ["O", 0.6028, 0.2949, 0.4552], ["Pr", 0.0974, 0.1855, 0.247], ["Ga", 0.7518, 0.263, 0.9007], ["O", 0.1383, 0.6645, 0.0064], ["O", 0.7032, 0.0581, 0.2683], ["Pr", 0.048, 0.9078, 0.3901], ["Ga", 0.776, 0.9722, 0.8914], ["Ga", 0.9959, 0.3815, 0.4695], ["O", 0.2661, 0.1294, 0.946], ["Pr", 0.8682, 0.7824, 0.0617], ["O", 0.5229, 0.1196, 0.7273], ["Ga", 0.3784, 0.2956, 0.1697], ["Ga", 0.3476, 0.0489, 0.0574], ["O", 0.7787, 0.821, 0.2299], ["Pr", 0.2694, 0.5237, 0.0512], ["O", 0.6964, 0.8894, 0.002], ["O", 0.6712, 0.5486, 0.2887], ["Pr", 0.3294, 0.87, 0.5242], ["O", 0.235, 0.3064, 0.1122], ["O", 0.5044, 0.7976, 0.5381], ["O", 0.2856, 0.2664, 0.572], ["O", 0.3741, 0.8313, 0.7382], ["Pr", 0.7554, 0.1937, 0.4104], ["Pr", 0.0224, 0.5127, 0.2377], ["O", 0.2452, 0.829, 0.3452], ["O", 0.0522, 0.1188, 0.6383], ["O", 0.9357, 0.5184, 0.4329], ["O", 0.0436, 0.1824, 0.0546], ["O", 0.8891, 0.3427, 0.9231], ["Pr", 0.0341, 0.6234, 0.5943], ["O", 0.5998, 0.6024, 0.0318], ["O", 0.0968, 0.4086, 0.5852], ["Pr", 0.5147, 0.4512, 0.9122], ["Ga", 0.9624, 0.31, 0.053], ["O", 0.8399, 0.6152, 0.9395], ["O", 0.3216, 0.3831, 0.9021], ["O", 0.4492, 0.166, 0.1214], ["O", 0.2172, 0.5857, 0.2439], ["O", 0.4023, 0.4793, 0.5966], ["O", 0.2642, 0.9094, 0.9916], ["O", 0.2198, 0.6175, 0.4993], ["O", 0.7585, 0.1171, 0.9586], ["O", 0.6992, 0.6483, 0.5363], ["Pr", 0.5823, 0.4863, 0.4828], ["O", 0.1142, 0.3105, 0.8382], ["Ga", 0.1874, 0.6803, 0.3689], ["Ga", 0.2061, 0.2743, 0.9582], ["O", 0.9194, 0.4935, 0.7207], ["Pr", 0.7642, 0.6125, 0.7513], ["O", 0.4756, 0.9794, 0.9894], ["Pr", 0.6884, 0.8512, 0.5868], ["O", 0.1057, 0.8412, 0.5597], ["O", 0.3853, 0.7104, 0.0978], ["O", 0.7585, 0.9879, 0.7392], ["Pr", 0.9884, 0.9266, 0.6966], ["O", 0.4188, 0.0278, 0.4108], ["O", 0.0356, 0.7092, 0.3424], ["Pr", 0.7449, 0.4879, 0.1069], ["O", 0.8804, 0.3497, 0.1798], ["O", 0.9403, 0.0599, 0.308], ["O", 0.6504, 0.3356, 0.9878], ["O", 0.1427, 0.9217, 0.8039], ["Pr", 0.8171, 0.6741, 0.3655], ["O", 0.9191, 0.9219, 0.8991], ["O", 0.6245, 0.7596, 0.7697], ["Ga", 0.1898, 0.1343, 0.5679], ["O", 0.303, 0.0443, 0.6218], ["O", 0.84, 0.8802, 0.4403], ["Pr", 0.3605, 0.017, 0.8035], ["O", 0.1456, 0.5919, 0.756], ["O", 0.5931, 0.506, 0.7427], ["O", 0.0921, 0.3546, 0.3473], ["Pr", 0.2143, 0.8019, 0.1473], ["O", 0.758, 0.2402, 0.7476], ["O", 0.8945, 0.2726, 0.5187], ["Pr", 0.4736, 0.6585, 0.6837], ["O", 0.1761, 0.082, 0.4133]]}, "run_times": ["r²SCAN and HSE06 on the channel's crystal in our DFT code (8 atoms): 44 s on 16 vCPUs (Intel Xeon).", "melt, quench and vibrations of the glass with PET-MAD, 6 runs (100 atoms): 1,234 to 2,004 s each on 4 vCPUs (AMD EPYC, Intel Xeon).", "r²SCAN relaxation of the glass in our DFT code, 6 runs (100 atoms): 270 to 1,003 s each on 16 vCPUs (AMD EPYC, Intel Xeon).", "levels of the glass in our DFT code, once with HSE06 and twice with dielectric-dependent PBE0, 6 runs (100 atoms): 258 to 734 s each on 16 vCPUs (AMD EPYC, Intel Xeon).", "melt and quench of the insulator on the channel with PET-MAD, 10 runs (229 atoms): 833 to 2,059 s each on 16 vCPUs (AMD EPYC, Intel Xeon).", "r²SCAN relaxation of the stack in our DFT code, 10 runs (229 atoms): 389 to 681 s each on 16 vCPUs (AMD EPYC, Intel Xeon)."]}